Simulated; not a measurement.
{"formula": "UVO5", "space_group": "Pbcm", "property": "orbital make-up of the electronic states", "method": {"name": "r²SCAN+U (U = 1 eV on uranium and 1 eV on V), with Löwdin's projections of the states", "program": "dft", "known_error": "We haven't tested it with a U on an f shell, and without a U another choice of orbitals often changes a share by 10 to 60% of itself, and typically moves a centre by 0.1 eV, or by 0.3 for an early metal's d and 0.7 for a metal's p."}, "notes": ["The DFT code projects the states on free atoms' orbitals, made orthogonal by Löwdin's method, and our own script averages over energy, so counts and shares are approximate.", "A shell's centre is the mean energy of the middle 80% of its filled states, over all its element's atoms, and its marks are the means around their 10% and 90% points. Its count includes its share of the bonds, so a formally empty shell has one too.", "What a shell has below the lowest energy that is counted, as in the 2s bands of N, O and F, is left out, so its count can be short.", "Energies are from the valence-band top, and states are counted down to −12 eV. A shell may have gaps between its marks, so its centre is a mean and needn't be a level. Weight in a distant band can pull a mark far out, and the centre too.", "The U lowers the filled states of the shell that it acts on and raises the empty ones, so these figures depend on its size.", "In reality the 5f states of U are much changed by spin–orbit coupling and by correlation, which are left out, so their figures are only a rough guide.", "The shares of the highest filled and the lowest empty state are means over any states that are degenerate with them. Those within 0.3 eV can differ, since a flatter band nearby can outweigh that state.", "The rest of the states lies in shells that aren't named, such as most elements' outer s, or in no orbital, as between the atoms. Most metals' empty p shells aren't projected on, so their neighbours' counts and shares take in part of that weight.", "The d shell of U is wide enough to take in part of the neighbours' states, so its weight in the filled states can be too high.", "The remaining notes are on the crystal's structure and ground state.", "The ground state's moments on uranium are the spins alone, without the orbital moments that spin–orbit coupling brings. The real moments on uranium, and their order, may be quite different, or they may vanish.", "In our tests on UO₂, CeO₂ and CeF₃, the gap in r²SCAN+U was about 1 to 3 eV too narrow (against the measured gaps in Chen and Kaltsoyannis, J. Phys. Chem. C 126, 11426, 2022; Lukens et al., Chemical Science, 2023; and Itoh et al., Journal of Luminescence, 2009).", "With spin–orbit coupling a gap in r²SCAN+U is usually too narrow, so it needn't be nearer the real one than the gap without.", "r²SCAN+U can choose the wrong magnetic order, or give one to a crystal that really has none."], "caution": "The crystal's structure or ground state is in some doubt; see the notes after the results.", "structure": {"cell": {"a": 4.14, "b": 12.382, "c": 7.207}, "sites": [["U", "4d", -0.0139, 0.026, 0.25], ["V", "4c", 0.1173, 0.25, 0], ["O", "4c", 0.4995, 0.25, 0], ["O", "4d", -0.025, 0.7171, 0.25], ["O", "4d", 0.513, 0.526, 0.25], ["O", "8e", -0.0176, 0.6037, 0.541]], "relaxed_in": "r²SCAN+U (U = 1 eV on uranium and 1 eV on V)", "starting_structure": "a measured one from the Crystallography Open Database"}, "values": {"filled_shells": {"U 6d": {"electrons_per_atom": 1.5, "centre_eV": -4.13, "lower_mark_eV": -5.5, "upper_mark_eV": -2.6}, "U 5f": {"electrons_per_atom": 2.5, "centre_eV": -1.71, "lower_mark_eV": -3.9, "upper_mark_eV": 0.0}, "V 3d": {"electrons_per_atom": 2.8, "centre_eV": -4.3, "lower_mark_eV": -5.5, "upper_mark_eV": -2.6}, "O 2p": {"electrons_per_atom": 4.6, "centre_eV": -3.2, "lower_mark_eV": -5.2, "upper_mark_eV": -1.5}}, "shares_within_0.3_eV_of_the_valence_band_top_percent": {"U 5f": 87, "O 2p": 12, "V 3d": 1, "the rest": 1}, "shares_within_0.3_eV_of_the_conduction_band_bottom_percent": {"V 3d": 68, "U 5f": 23, "O 2p": 8, "the rest": 1}, "shares_of_the_highest_filled_state_percent": {"U 5f": 83, "O 2p": 15, "the rest": 1}, "shares_of_the_lowest_empty_state_percent": {"V 3d": 72, "U 5f": 23, "O 2p": 4, "the rest": 1}}, "ground_state": {"method": "r²SCAN+U", "program": "dft", "energy_above_hull_meV_per_atom": 0, "magnetic_order": "antiferromagnetic"}, "notes_on_the_results": {"notes": ["The remaining notes are on the crystal's structure and ground state.", "The electrons with a U may settle in several states, and this is the lowest that a search found in this cell.", "The ground state's band edges weren't searched for again with spin–orbit coupling, so its gap with that may be too wide."]}, "run_times": {"this_property": ["r²SCAN+U single point with density of states (56 atoms, 36 k-points, 280-point k-mesh for the density of states, spin-polarised): 4.5 min on 16 vCPUs (AMD EPYC)."]}}